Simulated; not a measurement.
{"material": "amorphous SiO₂/largely crystalline HfO₂ with an oxide layer of 75% P and 25% Ge", "family": "dipole layers between amorphous silica and largely crystalline hafnia", "design": {"dopant": "P", "codopant": "Ge", "share": 25}, "added_cations_1e14_per_cm2": {"Ge": 1.81, "P": 5.44}, "method": "Learned potentials made this structure. NEP89 quenched the two films, and PET-MAD relaxed them, and then, with every mass set to 25 u, melted the middle of the stack at 5000 K, held it at 3200 K for 4.5 ps, cooled it to 1400 K in 9 ps and then to 100 K, and relaxed it. r²SCAN at 500 eV (PAW, Γ point, dipole correction) then relaxed it for up to 12 steps, towards 0.12 eV/Å. Atoms tagged 0 stayed where the potentials put them, and those tagged 2 moved as one body. The undoped stacks' and crystalline oxides' values were calculated beforehand in the DFT code, with the same PAW files. A threshold shift is the vacuum step of a blank, which is the same stack with a layer of HfO₂, less this stack's. In trials with P alone, no chain of bonds joined the silica to the hafnia in 3 of 16 cells. The shift of such a cell is that of two separate faces with the oxide between them, and not of a bonded gate stack.", "check_against_measurements": "This method missed its check: for six elements, differences between mean shifts were 0.32 V off, where 0.25 was allowed and predicting no change gives 0.44. That supports a large change's direction, and not its size. The other quantities are unchecked. No measured shift was compared for Ge. No measured shift was compared for P.", "limits": "There is no silicon channel, gate metal or fixed charge, and the layer was put at the interface by hand. The potentials have no explicit long-range electrostatics. PET-MAD's energies favour large dipoles more than r²SCAN's do, so it probably exaggerates differences between layers. The slab's free faces can set its gap. The melt's height is fixed by an assumed volume for each oxide, which the added thickness mostly repeats.", "note": "This is one small glass. Its step scatters from glass to glass by 0.6 to 1.2 V, depending on the layer, so only the mean of many is a prediction. A state's shares are as the DFT code divides it among the atoms, and another division would give other shares.", "zero_of_the_shifts": "The blank only adds HfO₂ to HfO₂, which should shift nothing, yet its vacuum step lies 0.26 ± 0.05 V from that of the stack with no layer, for an unknown cause. So the zero of these shifts is unsure by about that much, and those from the blank were mostly more negative than the measured ones. This layer's mean shift is negative from the blank and positive from the stack with no layer, so the calculation doesn't show which way it moves a threshold.", "threshold_shift_of_all_cells_V": {"mean": -0.185, "standard_error": 0.107, "cells": 119, "mean_from_the_stack_with_no_layer": 0.08}, "r2SCAN": {"vacuum_step_hafnia_less_silica_eV": -1.15, "slab_gap_eV": 4.287, "highest_filled_state_shares": {"O": 0.95, "Si": 0.0, "Hf": 0.03, "Ge": 0.01, "P": 0.0}, "lowest_empty_state_shares": {"O": 0.42, "Si": 0.0, "Hf": 0.55, "Ge": 0.03, "P": 0.0}, "threshold_shift_V": 0.602, "largest_force_left_eV_per_angstrom": 0.625, "dopants": {"Ge": {"effective_coordination_number": 4.79, "oxygen_bond_angstrom": 1.847, "share_of_its_oxygens_on_Si": 0.0, "share_of_its_oxygens_on_Hf": 0.5}, "P": {"effective_coordination_number": 3.89, "oxygen_bond_angstrom": 1.536, "share_of_its_oxygens_on_Si": 0.27, "share_of_its_oxygens_on_Hf": 0.36}}, "Si_O_Si_bridges": 45, "oxygens_on_one_Si": 7, "O_O_bonds": 0}, "structure_from_the_learned_potentials": {"cell_angstrom": [10.5, 10.5, 30.0], "elements": "O O Si Si O O O O O Si O O O Si Si Si O O Si O Si O O Si O Si O Si O O O O O O O Si Si O Si O Si Si Si O O O Si Si O Si O O O O Si O O Si O O O O O O Si O O O O O Si O Hf O O O O Hf Hf Hf O O O O O Hf O Hf O Hf O O O O Hf Hf O O Hf O O O Hf Hf Hf O O O O Hf O O Hf O O Hf Hf O O O O O O O O Hf O Hf O O O O Hf O O O Hf Hf O Hf O O Hf O Ge O O O O O P O O O O O P P O P O P O O O O Ge O O P O", "tags": "010111000101001111101011001110110110000000100001010000011011101101010011221212221111212121112222121211121222112221121122122111121112122122211212111111111111111111111111111", "positions_angstrom": [[4.548, 9.423, 6.267], [9.81, 3.439, 9.366], [1.286, 8.733, 8.876], [0.614, 2.542, 9.775], [1.538, 7.673, 13.696], [4.349, 0.138, 10.725], [8.358, 1.677, 8.437], [8.595, 7.397, 7.73], [8.01, 4.345, 7.542], [4.105, 6.566, 10.22], [7.079, 8.586, 5.777], [0.519, 1.456, 10.989], [4.397, 6.359, 8.654], [4.321, 5.8, 7.157], [5.181, 9.346, 11.447], [5.52, 8.906, 14.602], [8.818, 8.642, 9.814], [8.227, 4.896, 12.387], [9.228, 5.949, 11.625], [0.946, 1.65, 8.419], [9.372, 7.301, 9.115], [2.76, 8.645, 8.188], [6.091, 1.492, 9.702], [4.455, 4.157, 11.847], [8.089, 6.135, 5.551], [7.242, 4.876, 6.198], [6.829, 9.363, 11.32], [4.488, 1.612, 9.869], [5.017, 9.099, 13.062], [6.336, 0.711, 5.295], [4.58, 8.033, 10.696], [2.534, 6.266, 10.546], [6.229, 2.314, 7.334], [4.918, 7.87, 15.661], [2.936, 4.504, 12.36], [0.662, 1.818, 6.808], [0.393, 9.435, 6.201], [3.767, 2.085, 8.269], [6.037, 2.273, 5.737], [2.039, 2.406, 6.232], [8.977, 3.139, 8.006], [6.831, 1.205, 8.335], [0.457, 10.395, 11.46], [0.237, 0.528, 5.902], [6.647, 10.227, 7.714], [4.456, 2.57, 5.596], [3.451, 2.866, 6.851], [8.386, 8.876, 11.343], [1.895, 8.942, 5.759], [1.777, 5.011, 11.287], [9.952, 2.892, 6.723], [6.951, 3.549, 5.225], [3.434, 4.455, 7.134], [9.718, 8.455, 5.608], [8.378, 7.651, 6.143], [4.283, 2.802, 10.944], [1.615, 3.73, 10.268], [3.227, 8.516, 6.614], [9.402, 10.051, 11.81], [0.299, 5.49, 11.838], [1.47, 4.231, 17.312], [3.613, 6.975, 6.287], [5.663, 4.079, 12.959], [4.975, 5.412, 10.957], [6.135, 9.835, 6.216], [8.951, 6.015, 10.018], [0.512, 7.299, 9.052], [8.788, 7.468, 12.127], [0.296, 9.447, 7.814], [5.799, 5.492, 6.591], [7.056, 4.727, 13.496], [1.209, 9.514, 10.299], [1.472, 0.185, 23.245], [5.306, 8.939, 22.766], [9.148, 7.215, 20.921], [0.103, 0.189, 24.718], [1.182, 3.774, 21.027], [9.309, 1.935, 24.346], [1.471, 7.185, 23.244], [9.309, 8.933, 24.348], [6.159, 5.956, 18.865], [7.549, 3.796, 14.764], [3.597, 7.653, 18.313], [1.014, 6.807, 16.812], [5.352, 7.188, 24.724], [7.748, 7.226, 19.368], [8.163, 0.185, 24.774], [5.022, 5.385, 20.496], [2.584, 1.935, 22.962], [10.297, 5.484, 20.667], [3.869, 3.565, 20.766], [6.425, 1.934, 19.198], [0.104, 7.188, 24.719], [8.163, 3.686, 24.772], [4.056, 8.934, 24.349], [6.72, 7.185, 23.25], [6.452, 7.168, 21.09], [0.056, 5.441, 22.761], [2.235, 0.232, 19.364], [7.832, 1.935, 22.962], [8.919, 1.886, 19.116], [6.417, 0.15, 21.099], [7.832, 3.579, 19.346], [1.471, 3.685, 23.245], [5.158, 8.85, 20.674], [8.163, 7.184, 24.775], [5.352, 0.187, 24.723], [7.832, 5.436, 22.961], [2.526, 0.303, 17.36], [5.052, 1.923, 20.59], [7.834, 8.934, 22.962], [5.352, 3.687, 24.724], [4.056, 5.435, 24.35], [1.184, 7.276, 21.163], [9.186, 3.681, 20.893], [4.056, 1.934, 24.351], [7.721, 0.152, 19.374], [6.394, 8.918, 19.153], [0.057, 8.94, 22.762], [5.306, 5.44, 22.767], [3.826, 7.189, 20.768], [0.103, 3.686, 24.717], [2.911, 3.686, 24.772], [8.935, 8.931, 19.057], [1.151, 0.188, 21.124], [10.273, 1.94, 20.678], [9.145, 0.16, 20.893], [6.721, 0.184, 23.251], [3.949, 0.056, 20.395], [6.434, 3.817, 20.941], [6.875, 6.167, 14.248], [2.911, 0.185, 24.773], [4.754, 6.425, 17.181], [0.056, 1.94, 22.76], [2.585, 8.936, 22.958], [1.187, 1.959, 19.236], [9.308, 5.435, 24.347], [6.72, 3.686, 23.25], [5.305, 1.94, 22.766], [2.352, 3.818, 19.255], [1.416, 8.849, 19.295], [2.91, 7.185, 24.772], [10.281, 8.924, 20.667], [2.584, 5.436, 22.96], [2.377, 7.279, 19.598], [3.897, 5.065, 18.795], [6.3, 2.153, 15.968], [1.429, 5.748, 19.365], [5.674, 4.593, 16.309], [2.922, 9.692, 14.649], [1.684, 5.403, 16.368], [3.546, 2.344, 16.084], [0.935, 5.352, 14.998], [3.179, 5.666, 16.183], [1.23, 10.114, 12.871], [7.317, 6.969, 16.652], [3.577, 1.406, 17.189], [1.639, 9.227, 14.126], [4.95, 0.539, 17.326], [6.21, 0.671, 16.421], [7.398, 0.195, 17.183], [7.668, 7.157, 15.197], [7.189, 8.503, 14.584], [3.63, 2.059, 18.672], [5.817, 10.464, 15.124], [0.436, 9.091, 15.165], [0.443, 7.215, 15.11], [8.821, 5.453, 19.166], [7.82, 3.669, 17.262], [6.819, 3.649, 16.147], [9.167, 6.936, 14.911]]}, "structure_after_r2SCAN": {"cell_angstrom": [10.5, 10.5, 30.0], "elements": "O O Si Si O O O O O Si O O O Si Si Si O O Si O Si O O Si O Si O Si O O O O O O O Si Si O Si O Si Si Si O O O Si Si O Si O O O O Si O O Si O O O O O O Si O O O O O Si O Hf O O O O Hf Hf Hf O O O O O Hf O Hf O Hf O O O O Hf Hf O O Hf O O O Hf Hf Hf O O O O Hf O O Hf O O Hf Hf O O O O O O O O Hf O Hf O O O O Hf O O O Hf Hf O Hf O O Hf O Ge O O O O O P O O O O O P P O P O P O O O O Ge O O P O", "tags": "010111000101001111101011001110110110000000100001010000011011101101010011221212221111212121112222121211121222112221121122122111121112122122211212111111111111111111111111111", "positions_angstrom": [[4.548, 9.423, 6.267], [9.801, 3.476, 9.35], [1.286, 8.733, 8.876], [0.613, 2.597, 9.736], [1.22, 7.873, 13.556], [4.282, 0.222, 10.558], [8.358, 1.677, 8.437], [8.595, 7.397, 7.73], [8.01, 4.345, 7.542], [4.06, 6.649, 10.177], [7.079, 8.586, 5.777], [0.473, 1.532, 10.948], [4.397, 6.359, 8.654], [4.321, 5.8, 7.157], [5.087, 9.434, 11.283], [4.697, 9.162, 14.433], [8.792, 8.707, 9.775], [8.14, 5.028, 12.35], [9.184, 6.018, 11.58], [0.946, 1.65, 8.419], [9.364, 7.346, 9.112], [2.76, 8.645, 8.188], [6.1, 1.558, 9.694], [4.377, 4.246, 11.786], [8.089, 6.135, 5.551], [7.242, 4.876, 6.198], [6.759, 9.412, 11.313], [4.488, 1.699, 9.803], [4.598, 9.195, 12.799], [6.336, 0.711, 5.295], [4.562, 8.138, 10.473], [2.49, 6.36, 10.514], [6.229, 2.314, 7.334], [4.39, 7.943, 15.462], [2.856, 4.564, 12.301], [0.662, 1.818, 6.808], [0.393, 9.435, 6.201], [3.767, 2.085, 8.269], [6.037, 2.273, 5.737], [2.039, 2.406, 6.232], [8.977, 3.139, 8.006], [6.831, 1.205, 8.335], [0.413, 10.477, 11.388], [0.237, 0.528, 5.902], [6.647, 10.227, 7.714], [4.456, 2.57, 5.596], [3.451, 2.866, 6.851], [8.333, 8.95, 11.298], [1.895, 8.942, 5.759], [1.727, 5.082, 11.214], [9.952, 2.892, 6.723], [6.951, 3.549, 5.225], [3.434, 4.455, 7.134], [9.718, 8.455, 5.608], [8.378, 7.651, 6.143], [4.263, 2.904, 10.862], [1.613, 3.799, 10.185], [3.227, 8.516, 6.614], [9.378, 10.103, 11.787], [0.247, 5.537, 11.751], [0.636, 4.452, 16.953], [3.613, 6.975, 6.287], [5.57, 4.202, 12.893], [4.918, 5.541, 10.972], [6.135, 9.835, 6.216], [8.894, 6.065, 9.982], [0.512, 7.299, 9.052], [8.773, 7.546, 12.061], [0.296, 9.447, 7.814], [5.799, 5.492, 6.591], [6.905, 4.993, 13.389], [1.179, 9.548, 10.282], [0.593, 0.533, 22.843], [4.428, 9.287, 22.364], [8.301, 7.572, 20.454], [-0.776, 0.537, 24.316], [0.328, 4.082, 20.644], [8.43, 2.282, 23.944], [0.592, 7.533, 22.842], [8.43, 9.281, 23.946], [5.347, 6.25, 18.472], [7.272, 4.109, 14.713], [2.747, 7.892, 17.861], [0.379, 7.051, 16.572], [4.473, 7.536, 24.322], [6.964, 7.569, 18.84], [7.284, 0.532, 24.372], [4.192, 5.738, 20.127], [1.705, 2.283, 22.56], [9.452, 5.831, 20.278], [3.011, 3.898, 20.412], [5.593, 2.283, 18.891], [-0.775, 7.536, 24.317], [7.284, 4.033, 24.37], [3.177, 9.281, 23.947], [5.841, 7.533, 22.848], [5.584, 7.498, 20.675], [-0.823, 5.789, 22.359], [1.402, 0.547, 18.911], [6.953, 2.283, 22.56], [8.085, 2.225, 18.809], [5.551, 0.464, 20.707], [6.993, 3.929, 19.102], [0.592, 4.033, 22.843], [4.351, 9.173, 20.264], [7.284, 7.532, 24.373], [4.473, 0.535, 24.321], [6.953, 5.784, 22.559], [1.814, 0.676, 16.912], [4.177, 2.24, 20.212], [6.955, 9.282, 22.56], [4.473, 4.035, 24.322], [3.177, 5.782, 23.948], [0.327, 7.622, 20.752], [8.359, 4.02, 20.59], [3.178, 2.282, 23.949], [6.902, 0.496, 19.017], [5.585, 9.252, 18.738], [-0.822, 9.287, 22.36], [4.427, 5.788, 22.365], [2.97, 7.533, 20.337], [-0.776, 4.034, 24.315], [2.032, 4.034, 24.37], [8.139, 9.313, 18.63], [0.32, 0.519, 20.694], [9.454, 2.263, 20.29], [8.298, 0.478, 20.544], [5.842, 0.532, 22.849], [3.097, 0.376, 19.944], [5.567, 4.181, 20.611], [6.677, 6.482, 14.037], [2.033, 0.532, 24.371], [3.915, 6.558, 16.849], [-0.823, 2.288, 22.358], [1.706, 9.283, 22.556], [0.374, 2.275, 18.831], [8.429, 5.783, 23.945], [5.841, 4.033, 22.848], [4.426, 2.288, 22.364], [1.511, 4.115, 18.912], [0.599, 9.172, 18.854], [2.031, 7.533, 24.37], [9.444, 9.265, 20.251], [1.705, 5.783, 22.558], [1.54, 7.598, 19.158], [3.083, 5.331, 18.421], [5.632, 2.499, 15.489], [0.62, 6.039, 19.005], [5.102, 4.936, 15.855], [2.884, 9.67, 14.509], [0.898, 5.616, 16.028], [2.826, 2.738, 15.69], [0.086, 5.693, 14.698], [2.394, 5.785, 15.765], [1.278, 10.326, 12.776], [6.992, 7.323, 16.495], [2.845, 1.803, 16.797], [1.525, 9.365, 13.982], [4.239, 0.993, 16.963], [5.499, 1.048, 16.048], [6.675, 0.605, 16.841], [7.187, 7.619, 15.026], [6.471, 8.851, 14.484], [2.831, 2.428, 18.279], [5.103, 10.763, 14.815], [0.374, 9.452, 15.038], [-0.059, 7.609, 14.908], [8.003, 5.753, 18.806], [7.032, 3.864, 17.085], [6.217, 3.94, 15.85], [8.697, 7.81, 14.722]]}, "run_times": ["melt and quench of 2 cells with the learned potential PET-MAD, 64 runs (171 atoms): 2,592 to 8,457 s each on 4 vCPUs (AMD EPYC, Intel Xeon).", "r²SCAN relaxation, 127 runs (171 atoms): 116 to 1,870 s each on 16 vCPUs (AMD EPYC, Intel Xeon).", "HSE06 single point, 4 runs (171 atoms): 499 to 594 s each on 16 vCPUs (AMD EPYC)."]}